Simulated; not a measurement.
{"material": "amorphous Ge₂₆Te₃₉Se₃₅", "family": "selector and phase-change alloys", "design": {"base": "Te", "second": "Ge", "second_percent": 26, "third": "Se", "third_percent": 35, "fourth": null, "fourth_percent": 0}, "nominal_atomic_percent": {"Ge": 26.0, "Se": 35.0, "Te": 39.0}, "method": "One cell of this glass, which learned potentials quenched from the melt and DFT then relaxed. One cell's values scatter about the glass's. The melts were cooled under a load, which was chosen to bring six trial glasses near their measured densities. So fast a quench leaves more disorder than a real glass has, and the composition may really crystallise or unmix. VASP then calculated the cells in r²SCAN+rVV10 at one k-point, without spin. A cell counts as relaxed if no force is over 0.15 eV/Å. A learned potential proposes how the ions follow a strain or a field, and directions in which it slides are pinned. That can leave one cell's modulus a fifth too high. The moduli are Voigt's averages, an upper bound. Neighbours are counted within 0.4 Å of the sum of their covalent radii but not across four-membered rings, and their means are over the atoms. The mean bond length averages each kind of bond's median. The formation energy is from the elements' crystals and molecules, whose runs had their own cutoff and k-meshes, with no correction. The electrons' responses are plain r²SCAN's. The spectrum is of independent electrons on a finer mesh, with the empty bands raised by HSE06's shift. Tauc's line is fitted where α is 100,000 to 400,000 per cm. The index is at 1550 nm, from that spectrum alone. The index leaves out the defects' absorption, below the Tauc gap or under 0.25 eV in r²SCAN. A nearly gapless cell's index can be a fifth from the others'.", "check_against_measurements": {"summary": "Against measurements on chalcogenide films and glasses, this method's mean error, and its root-mean-square error in a change, were: density 3% low and 4% (32 cases, and 1 with no value); Young's modulus 14% low and 20% (32 cases); index 7% high and 11% (18 cases); dielectric constant κ 4% high and 24% (8 cases, and 2 with no value); Tauc gap 22% low and 29% (27 cases). Over amorphous materials of all sorts, they were 1% high and 2% for 50 bond lengths, and 1% high and 13% for 53 coordination numbers. Between like materials the Tauc gap did no better than predicting no change. There were too few cases to judge dielectric constant κ. No formation energy or thermal conductivity was compared.", "properties": {"density": {"bar": "met", "least_change_taken_as_resolved": "10%"}, "Young's modulus": {"bar": "missed, with an error in a change of 20%, against a bar of 13% and 44% for predicting no change", "least_change_taken_as_resolved": "22%"}, "refractive index": {"bar": "missed, with an error in a change of 11%, against a bar of 3.5% and 22% for predicting no change", "least_change_taken_as_resolved": "13%"}, "mean bond length": {"bar": "missed, with an error in a change of 2.7% among films, against a bar of 2% and 22% for predicting no change", "least_change_taken_as_resolved": "4%"}, "mean coordination number": {"bar": "missed, with an error in a change of 13% (15% among films), against a bar of 10% and 69% for predicting no change", "least_change_taken_as_resolved": "17%"}}, "failed": {"Tauc gap, between like materials": "an error in a change of 29%, against a bar of 9% and 24% for predicting no change"}}, "atoms_in_the_cell": {"Ge": 26, "Se": 35, "Te": 39}, "density_g_per_cm3": 4.885, "youngs_modulus_gpa": 17.644, "mean_coordination": 2.56, "mean_bond_length_angstrom": 2.533, "formation_energy_ev_per_atom": -0.063, "refractive_index": 3.288, "tauc_gap_ev": 1.01, "bulk_modulus_gpa": 14.391, "shear_modulus_gpa": 6.809, "hse06_gap_between_levels_at_gamma_ev": 0.321, "failures": ["It gave no response to a field. Its gap in r²SCAN is under 0.25 eV, which is too narrow for a finite field."], "structure_from_the_learned_potential": {"cubic_cell_side_angstrom": 14.807, "positions_angstrom": {"Ge": [[13.663, 9.951, 3.996], [1.985, 5.365, 14.022], [1.797, 5.911, 10.192], [5.225, 12.749, 8.201], [4.554, 0.59, 12.006], [8.527, 4.337, 0.264], [7.404, 1.927, 2.926], [6.095, 12.112, 11.554], [1.909, 1.685, 4.005], [10.828, 7.743, 11.143], [4.182, 11.313, 4.722], [2.928, 2.624, 13.341], [13.542, 7.012, 8.877], [1.517, 5.015, 2.972], [13.295, 2.603, 4.14], [7.043, 0.519, 9.566], [4.144, 10.704, 13.976], [5.373, 14.767, 4.796], [11.001, 11.591, 5.892], [14.532, 7.248, 5.159], [5.92, 7.904, 5.29], [11.166, 7.701, 0.497], [9.642, 8.523, 7.043], [4.501, 8.953, 2.24], [13.561, 11.554, 13.224], [1.245, 10.682, 1.474]], "Se": [[12.239, 8.901, 9.553], [0.812, 0.651, 2.161], [1.823, 6.154, 5.033], [9.458, 10.96, 7.533], [6.625, 3.679, 1.513], [6.377, 5.967, 6.613], [1.128, 6.779, 12.316], [2.794, 1.901, 11.094], [12.083, 7.226, 13.081], [4.073, 0.819, 14.327], [1.883, 6.616, 1.218], [6.158, 12.757, 5.802], [4.415, 8.498, 14.738], [4.18, 4.629, 13.559], [5.79, 10.781, 2.817], [4.058, 13.258, 11.212], [11.303, 9.848, 4.316], [14.589, 11.89, 2.951], [0.373, 2.533, 5.622], [2.755, 12.199, 0.425], [3.017, 14.785, 5.227], [8.06, 8.935, 4.956], [4.431, 9.355, 6.33], [13.744, 7.814, 2.964], [5.058, 0.429, 8.315], [0.055, 9.484, 5.997], [6.618, 1.67, 11.62], [5.164, 6.93, 3.251], [6.253, 11.846, 13.91], [0.867, 3.279, 14.264], [3.26, 10.145, 11.797], [2.309, 9.338, 3.118], [1.002, 7.75, 8.881], [3.254, 3.375, 3.012], [5.341, 9.985, 10.704]], "Te": [[10.969, 11.411, 13.307], [11.636, 14.175, 9.28], [12.722, 6.089, 6.567], [12.09, 2.919, 14.005], [10.3, 13.775, 4.599], [13.871, 4.41, 2.372], [6.146, 14.522, 2.316], [7.787, 7.701, 8.986], [2.621, 11.95, 7.812], [13.295, 0.167, 3.143], [11.052, 10.852, 1.219], [10.64, 5.14, 1.534], [8.146, 13.014, 10.269], [14.245, 11.417, 10.707], [0.713, 13.89, 10.962], [9.188, 14.792, 0.273], [3.343, 3.919, 7.752], [13.158, 0.814, 12.486], [8.585, 8.343, 0.336], [4.313, 5.602, 9.687], [14.401, 13.841, 14.223], [13.012, 5.028, 10.508], [8.662, 1.908, 8.085], [13.393, 12.22, 6.807], [12.367, 0.004, 6.677], [8.732, 5.18, 5.689], [1.256, 14.268, 8.27], [8.976, 6.923, 3.384], [10.993, 2.949, 5.23], [9.968, 1.613, 2.49], [8.966, 12.514, 2.231], [10.719, 1.863, 9.926], [10.284, 5.579, 9.752], [14.591, 9.458, 14.483], [0.73, 3.839, 8.968], [7.627, 6.268, 13.599], [9.419, 2.484, 13.375], [8.688, 9.174, 11.2], [6.532, 2.224, 5.384]]}}, "structure_relaxed_by_dft": {"cubic_cell_side_angstrom": 14.847, "positions_angstrom": {"Ge": [[13.745, 9.971, 4.054], [1.985, 5.404, 14.02], [1.746, 5.855, 10.136], [5.198, 12.91, 8.153], [4.54, 0.594, 12.016], [8.541, 4.377, 0.226], [7.402, 1.978, 2.916], [6.058, 12.132, 11.563], [1.931, 1.669, 3.978], [10.864, 7.785, 11.118], [4.125, 11.284, 4.735], [2.888, 2.631, 13.342], [13.559, 7.083, 8.883], [1.536, 4.985, 2.925], [13.34, 2.565, 4.188], [7.01, 0.587, 9.548], [4.176, 10.747, 14.083], [5.392, 0.014, 4.786], [11.007, 11.672, 5.929], [14.589, 7.201, 5.169], [5.987, 7.916, 5.331], [11.209, 7.749, 0.469], [9.643, 8.558, 7.063], [4.584, 8.957, 2.276], [13.702, 11.588, 13.323], [1.306, 10.674, 1.538]], "Se": [[12.238, 8.98, 9.506], [0.804, 0.7, 2.124], [1.837, 6.084, 5.009], [9.427, 11.009, 7.53], [6.642, 3.739, 1.492], [6.461, 5.957, 6.62], [1.196, 6.811, 12.265], [2.746, 1.867, 11.101], [12.144, 7.375, 13.055], [4.056, 0.836, 14.342], [1.913, 6.631, 1.193], [6.144, 12.826, 5.799], [4.571, 8.534, 14.805], [4.164, 4.626, 13.527], [5.805, 10.831, 2.88], [4.044, 13.319, 11.175], [11.382, 9.879, 4.388], [14.731, 11.903, 3.025], [0.418, 2.486, 5.627], [2.803, 12.234, 0.529], [3.037, 14.831, 5.227], [8.085, 8.99, 4.961], [4.475, 9.354, 6.372], [13.773, 7.831, 2.999], [4.992, 0.518, 8.299], [0.095, 9.433, 6.046], [6.601, 1.698, 11.641], [5.239, 6.934, 3.293], [6.248, 11.958, 13.94], [0.826, 3.332, 14.234], [3.215, 10.231, 11.929], [2.373, 9.295, 3.15], [0.994, 7.79, 8.904], [3.299, 3.358, 3.007], [5.277, 9.969, 10.82]], "Te": [[11.101, 11.492, 13.412], [11.472, 14.209, 9.345], [12.716, 6.106, 6.584], [12.086, 2.88, 14.035], [10.391, 13.903, 4.635], [13.913, 4.388, 2.416], [6.168, 14.577, 2.33], [7.782, 7.717, 9.024], [2.64, 12.003, 7.836], [13.345, 0.157, 3.155], [11.06, 10.833, 1.269], [10.636, 5.18, 1.529], [8.096, 13.077, 10.248], [14.186, 11.441, 10.751], [0.652, 13.918, 10.976], [9.234, 14.778, 0.355], [3.2, 3.675, 7.664], [13.204, 0.817, 12.504], [8.64, 8.433, 0.273], [4.229, 5.321, 9.589], [14.605, 13.939, 14.188], [13.059, 5.094, 10.545], [8.631, 1.998, 8.088], [13.405, 12.152, 6.902], [12.556, 14.8, 6.863], [8.89, 5.278, 5.749], [1.328, 14.339, 8.308], [9.034, 6.922, 3.404], [11.066, 2.889, 5.328], [9.969, 1.606, 2.518], [9.079, 12.539, 2.396], [10.627, 1.867, 10.012], [10.299, 5.631, 9.683], [14.731, 9.468, 14.561], [0.52, 3.834, 8.946], [7.753, 6.305, 13.544], [9.408, 2.404, 13.455], [8.701, 9.189, 11.242], [6.496, 2.291, 5.377]]}}, "run_times": ["melt and quench on a learned NEP in LAMMPS, and an anneal on PET-MAD-S 1.6, 6 runs (100 atoms): 1,046 to 1,864 s each on 4 vCPUs (AMD EPYC).", "r²SCAN+rVV10 relaxation in VASP, 6 runs (100 atoms): 862 to 1,329 s each on 16 vCPUs (AMD EPYC, Intel Xeon).", "r²SCAN response to a field in VASP, with no result, 3 runs: 167 to 11,402 s each on 16 vCPUs (AMD EPYC, Intel Xeon).", "r²SCAN+rVV10 elastic constants in VASP, 6 runs (100 atoms): 848 to 1,336 s each on 16 vCPUs (AMD EPYC, Intel Xeon).", "HSE06 levels in VASP, 4 runs (100 atoms): 193 to 292 s each on 16 vCPUs (AMD EPYC, Intel Xeon).", "r²SCAN optical spectrum in VASP, 4 runs (100 atoms): 697 to 1,085 s each on 16 vCPUs (AMD EPYC, Intel Xeon).", "r²SCAN response to a field in VASP (100 atoms): 1,621 s on 16 vCPUs (Intel Xeon).", "r²SCAN+rVV10 force constants in VASP (100 atoms): 823 s on 16 vCPUs (Intel Xeon)."]}